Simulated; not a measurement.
{"material": "amorphous SiO₂/largely crystalline HfO₂ with an oxide layer of 50% Li and 50% Nb", "family": "dipole layers between amorphous silica and largely crystalline hafnia", "design": {"dopant": "Li", "codopant": "Nb", "share": 50}, "added_cations_1e14_per_cm2": {"Li": 3.63, "Nb": 3.63}, "method": "Learned potentials made this structure. NEP89 quenched the two films, and PET-MAD relaxed them, and then, with every mass set to 25 u, melted the middle of the stack at 5000 K, held it at 3200 K for 4.5 ps, cooled it to 1400 K in 9 ps and then to 100 K, and relaxed it. r²SCAN at 500 eV (PAW, Γ point, dipole correction) then relaxed it for up to 12 steps, towards 0.12 eV/Å. Atoms tagged 0 stayed where the potentials put them, and those tagged 2 moved as one body. The undoped stacks' and crystalline oxides' values were calculated beforehand in the DFT code, with the same PAW files. A threshold shift is the vacuum step of a blank, which is the same stack with a layer of HfO₂, less this stack's.", "check_against_measurements": "This method missed its check: for six elements, differences between mean shifts were 0.32 V off, where 0.25 was allowed and predicting no change gives 0.44. That supports a large change's direction, and not its size. The other quantities are unchecked. No measured shift was compared for Li. No measured shift was compared for Nb.", "limits": "There is no silicon channel, gate metal or fixed charge, and the layer was put at the interface by hand. The potentials have no explicit long-range electrostatics. PET-MAD's energies favour large dipoles more than r²SCAN's do, so it probably exaggerates differences between layers. The slab's free faces can set its gap. The melt's height is fixed by an assumed volume for each oxide, which the added thickness mostly repeats.", "note": "This is one small glass. Its step scatters from glass to glass by 0.6 to 1.2 V, depending on the layer, so only the mean of many is a prediction. A state's shares are as the DFT code divides it among the atoms, and another division would give other shares.", "zero_of_the_shifts": "The blank only adds HfO₂ to HfO₂, which should shift nothing, yet its vacuum step lies 0.26 ± 0.05 V from that of the stack with no layer, for an unknown cause. So the zero of these shifts is unsure by about that much, and those from the blank were mostly more negative than the measured ones.", "threshold_shift_of_all_cells_V": {"mean": -0.575, "standard_error": 0.079, "cells": 125, "mean_from_the_stack_with_no_layer": -0.315}, "r2SCAN": {"vacuum_step_hafnia_less_silica_eV": 0.078, "slab_gap_eV": 2.994, "highest_filled_state_shares": {"Si": 0.0, "O": 0.95, "Hf": 0.05, "Nb": 0.0, "Li": 0.0}, "lowest_empty_state_shares": {"Si": 0.03, "O": 0.32, "Hf": 0.02, "Nb": 0.63, "Li": 0.01}, "threshold_shift_V": -1.919, "largest_force_left_eV_per_angstrom": 0.06, "dopants": {"Li": {"effective_coordination_number": 3.5, "oxygen_bond_angstrom": 2.077, "share_of_its_oxygens_on_Si": 0.31, "share_of_its_oxygens_on_Hf": 0.69}, "Nb": {"effective_coordination_number": 5.07, "oxygen_bond_angstrom": 1.948, "share_of_its_oxygens_on_Si": 0.41, "share_of_its_oxygens_on_Hf": 0.59}}, "Si_O_Si_bridges": 41, "oxygens_on_one_Si": 14, "O_O_bonds": 0}, "structure_from_the_learned_potentials": {"cell_angstrom": [10.5, 10.5, 29.0], "elements": "Si O O O O Si Si O O O Si O Si O O Si Si O Si Si O O O O O O O Si O O Si O O O O O O O Si O Si Si O O Si O Si O O O O Si O O O O Si O O O Si O O Si O O Si O O Si Si Si O O O O Hf O O Hf Hf O O O O O Hf O O O O O Hf O O O Hf O O O O O O Hf O O Hf Hf Hf O O O O O Hf O O Hf Hf Hf O O Hf O O Hf O O O O Hf Hf O O Hf O Hf O Hf Hf O Hf Hf O O O Nb O Nb Li Li O O O O Li O O Nb O O O Nb Li", "tags": "11111010010010001101010101001101001111001001101010010010000111100101101111211121121112111212112221221111212212122111111222222121212211222212222211111111111111111111", "positions_angstrom": [[8.37, 4.935, 11.525], [4.596, 7.456, 12.079], [2.87, 8.71, 10.496], [6.544, 10.182, 11.539], [6.898, 5.648, 11.575], [1.683, 9.349, 6.05], [9.081, 7.077, 9.689], [3.358, 4.165, 8.646], [4.925, 0.256, 5.808], [8.458, 8.495, 10.283], [9.61, 0.079, 6.234], [5.833, 0.377, 8.274], [3.184, 1.762, 11.591], [0.012, 7.313, 8.926], [5.95, 8.423, 5.478], [5.747, 9.278, 8.544], [8.061, 2.131, 10.128], [5.858, 4.221, 13.554], [7.364, 8.308, 6.322], [6.158, 1.226, 11.882], [2.105, 6.207, 7.893], [2.406, 3.02, 12.298], [8.967, 1.576, 6.056], [2.42, 5.028, 17.68], [4.511, 8.769, 7.599], [5.425, 8.629, 9.955], [7.072, 8.589, 7.906], [4.584, 9.181, 6.005], [8.714, 0.72, 10.659], [2.445, 0.41, 11.984], [1.116, 0.447, 8.355], [4.634, 1.676, 12.362], [8.209, 4.13, 6.746], [3.106, 8.949, 5.327], [8.174, 1.608, 15.426], [0.965, 5.244, 12.889], [6.489, 2.116, 10.58], [3.8, 9.582, 15.853], [8.014, 2.541, 6.978], [8.266, 6.064, 8.647], [8.149, 9.786, 11.286], [0.682, 6.831, 7.522], [0.907, 7.991, 6.443], [0.927, 8.904, 12.228], [3.81, 5.468, 16.994], [1.533, 2.036, 8.34], [6.816, 1.29, 14.699], [8.243, 2.182, 8.55], [1.854, 5.047, 10.538], [2.145, 10.183, 7.362], [6.48, 2.259, 6.571], [1.791, 9.702, 11.125], [10.131, 0.107, 7.792], [10.202, 5.732, 6.866], [7.082, 1.631, 13.133], [7.892, 6.78, 6.153], [8.597, 5.654, 7.097], [3.987, 2.076, 7.38], [8.492, 9.428, 5.915], [9.358, 6.072, 10.93], [2.202, 4.679, 12.082], [3.884, 6.439, 9.754], [8.604, 3.528, 10.756], [5.31, 1.259, 7.012], [0.48, 10.253, 5.356], [3.462, 1.94, 10.029], [3.064, 2.584, 8.578], [1.06, 10.395, 9.873], [3.887, 4.702, 15.571], [2.675, 5.5, 9.213], [4.187, 7.796, 10.566], [10.088, 5.564, 13.687], [10.415, 0.112, 14.608], [4.491, 8.118, 19.467], [1.956, 9.261, 21.859], [5.207, 5.049, 17.877], [7.604, 9.242, 18.262], [3.145, 0.556, 17.702], [8.954, 9.261, 21.858], [3.633, 8.822, 17.864], [9.595, 4.345, 16.825], [3.706, 8.935, 23.672], [6.946, 7.319, 18.309], [0.637, 2.728, 19.332], [0.163, 0.344, 20.038], [1.952, 1.288, 21.658], [6.758, 3.683, 18.251], [0.209, 5.337, 20.039], [3.73, 5.32, 20.078], [5.455, 4.009, 21.858], [7.629, 4.412, 16.458], [8.956, 4.013, 21.861], [5.365, 6.448, 19.556], [5.666, 2.358, 15.213], [3.705, 1.242, 23.612], [0.204, 6.494, 23.622], [3.707, 10.374, 22.141], [1.822, 8.224, 18.193], [7.205, 6.493, 23.617], [1.956, 4.012, 21.856], [9.871, 6.217, 17.585], [7.1, 10.251, 20.002], [3.723, 0.08, 20.062], [5.52, 0.953, 19.473], [0.208, 3.683, 23.671], [9.31, 8.243, 19.061], [5.455, 7.788, 23.248], [0.204, 10.376, 22.142], [4.161, 3.36, 14.233], [7.204, 3.683, 23.673], [10.419, 2.495, 16.592], [0.204, 8.936, 23.671], [8.953, 1.289, 21.661], [3.263, 1.739, 15.153], [2.033, 4.317, 19.487], [10.308, 5.011, 15.139], [3.192, 2.708, 19.505], [9.253, 1.889, 19.655], [9.012, 6.28, 19.464], [8.954, 7.789, 23.248], [8.956, 6.54, 21.664], [3.706, 6.492, 23.62], [5.454, 2.537, 23.247], [5.453, 1.288, 21.661], [0.205, 1.242, 23.614], [2.01, 1.104, 19.441], [7.203, 8.934, 23.672], [5.656, 10.036, 17.839], [5.453, 6.536, 21.664], [8.825, 3.783, 18.651], [8.955, 2.537, 23.247], [1.954, 7.79, 23.252], [7.053, 2.38, 19.744], [7.153, 5.294, 19.92], [0.206, 5.128, 22.149], [5.456, 9.259, 21.856], [3.706, 5.126, 22.146], [7.206, 1.242, 23.618], [0.077, 8.258, 17.315], [7.206, 5.125, 22.146], [1.954, 6.54, 21.667], [1.955, 2.538, 23.244], [7.206, 10.376, 22.144], [3.705, 3.684, 23.672], [4.107, 7.053, 16.879], [8.835, 4.67, 13.072], [10.31, 8.895, 13.766], [6.006, 10.457, 15.067], [9.732, 0.79, 16.378], [6.509, 6.365, 16.524], [7.486, 3.965, 14.533], [6.07, 6.885, 14.392], [8.749, 9.493, 12.739], [9.609, 7.091, 13.59], [0.63, 10.331, 17.186], [5.265, 8.716, 14.908], [0.689, 8.25, 15.331], [3.625, 5.063, 12.773], [4.483, 0.843, 16.303], [5.472, 2.116, 17.734], [8.659, 0.822, 18.074], [8.784, 9.248, 16.59], [5.564, 5.998, 12.929], [1.882, 10.231, 15.633]]}, "structure_after_r2SCAN": {"cell_angstrom": [10.5, 10.5, 29.0], "elements": "Si O O O O Si Si O O O Si O Si O O Si Si O Si Si O O O O O O O Si O O Si O O O O O O O Si O Si Si O O Si O Si O O O O Si O O O O Si O O O Si O O Si O O Si O O Si Si Si O O O O Hf O O Hf Hf O O O O O Hf O O O O O Hf O O O Hf O O O O O O Hf O O Hf Hf Hf O O O O O Hf O O Hf Hf Hf O O Hf O O Hf O O O O Hf Hf O O Hf O Hf O Hf Hf O Hf Hf O O O Nb O Nb Li Li O O O O Li O O Nb O O O Nb Li", "tags": "11111010010010001101010101001101001111001001101010010010000111100101101111211121121112111212112221221111212212122111111222222121212211222212222211111111111111111111", "positions_angstrom": [[8.461, 4.858, 11.546], [4.721, 7.368, 12.056], [2.915, 8.662, 10.558], [6.616, 10.141, 11.555], [6.972, 5.515, 11.591], [1.683, 9.349, 6.05], [9.099, 7.038, 9.709], [3.358, 4.165, 8.646], [4.925, 0.256, 5.808], [8.476, 8.444, 10.299], [9.61, 0.079, 6.234], [5.833, 0.377, 8.274], [3.257, 1.737, 11.586], [0.012, 7.313, 8.926], [5.95, 8.423, 5.478], [5.747, 9.278, 8.544], [8.132, 2.084, 10.139], [5.924, 4.126, 13.59], [7.364, 8.308, 6.322], [6.239, 1.179, 11.92], [2.105, 6.207, 7.893], [2.49, 2.99, 12.294], [8.967, 1.576, 6.056], [2.548, 4.852, 17.765], [4.511, 8.769, 7.599], [5.439, 8.637, 9.955], [7.072, 8.589, 7.906], [4.584, 9.181, 6.005], [8.78, 0.66, 10.642], [2.494, 0.396, 11.962], [1.116, 0.447, 8.355], [4.703, 1.611, 12.359], [8.209, 4.13, 6.746], [3.106, 8.949, 5.327], [8.274, 1.476, 15.484], [1.05, 5.189, 12.938], [6.576, 2.088, 10.631], [3.93, 9.457, 15.959], [8.014, 2.541, 6.978], [8.266, 6.064, 8.647], [8.215, 9.737, 11.313], [0.682, 6.831, 7.522], [0.907, 7.991, 6.443], [0.967, 8.888, 12.25], [3.935, 5.325, 17.09], [1.533, 2.036, 8.34], [6.915, 1.182, 14.75], [8.243, 2.182, 8.55], [1.922, 5.048, 10.578], [2.145, 10.183, 7.362], [6.48, 2.259, 6.571], [1.829, 9.673, 11.14], [10.131, 0.107, 7.792], [10.202, 5.732, 6.866], [7.156, 1.554, 13.182], [7.892, 6.78, 6.153], [8.597, 5.654, 7.097], [3.987, 2.076, 7.38], [8.492, 9.428, 5.915], [9.415, 6.013, 10.92], [2.289, 4.651, 12.121], [3.911, 6.436, 9.712], [8.726, 3.46, 10.76], [5.31, 1.259, 7.012], [0.48, 10.253, 5.356], [3.5, 1.936, 10.016], [3.064, 2.584, 8.578], [1.11, 10.35, 9.859], [4.003, 4.58, 15.65], [2.675, 5.5, 9.213], [4.24, 7.753, 10.58], [10.169, 5.477, 13.74], [10.49, 0.003, 14.654], [4.649, 7.95, 19.555], [2.098, 9.086, 21.942], [5.338, 4.899, 17.942], [7.736, 9.086, 18.352], [3.274, 0.463, 17.769], [9.096, 9.086, 21.941], [3.79, 8.7, 17.981], [9.731, 4.231, 16.897], [3.848, 8.76, 23.755], [7.092, 7.169, 18.39], [0.774, 2.575, 19.412], [0.29, 0.191, 20.106], [2.094, 1.114, 21.741], [6.91, 3.54, 18.334], [0.341, 5.171, 20.117], [3.878, 5.152, 20.155], [5.597, 3.835, 21.941], [7.765, 4.3, 16.531], [9.098, 3.838, 21.944], [5.499, 6.276, 19.654], [5.782, 2.269, 15.266], [3.847, 1.067, 23.695], [0.346, 6.319, 23.706], [3.849, 10.199, 22.224], [1.945, 8.166, 18.266], [7.347, 6.318, 23.7], [2.098, 3.838, 21.939], [10.037, 6.084, 17.666], [7.244, 10.102, 20.081], [3.862, -0.099, 20.114], [5.658, 0.809, 19.561], [0.35, 3.508, 23.754], [9.455, 8.1, 19.132], [5.597, 7.614, 23.331], [0.346, 10.201, 22.225], [4.252, 3.255, 14.306], [7.346, 3.508, 23.756], [10.537, 2.372, 16.635], [0.346, 8.762, 23.754], [9.095, 1.114, 21.744], [3.387, 1.627, 15.208], [2.174, 4.158, 19.587], [10.386, 4.89, 15.181], [3.339, 2.546, 19.629], [9.398, 1.739, 19.756], [9.162, 6.136, 19.556], [9.096, 7.614, 23.332], [9.098, 6.366, 21.747], [3.848, 6.318, 23.703], [5.596, 2.363, 23.33], [5.595, 1.113, 21.744], [0.347, 1.068, 23.697], [2.147, 0.956, 19.536], [7.345, 8.759, 23.755], [5.79, 9.905, 17.924], [5.595, 6.361, 21.747], [8.967, 3.628, 18.708], [9.097, 2.363, 23.33], [2.096, 7.615, 23.335], [7.19, 2.237, 19.822], [7.299, 5.133, 19.99], [0.347, 4.953, 22.232], [5.598, 9.085, 21.939], [3.848, 4.952, 22.23], [7.348, 1.067, 23.702], [0.209, 8.127, 17.382], [7.348, 4.95, 22.229], [2.096, 6.366, 21.75], [2.097, 2.363, 23.327], [7.348, 10.201, 22.228], [3.847, 3.509, 23.755], [4.2, 6.915, 16.987], [8.941, 4.583, 13.082], [10.384, 8.815, 13.821], [6.106, 10.35, 15.115], [9.838, 0.671, 16.464], [6.657, 6.21, 16.623], [7.553, 3.845, 14.621], [6.136, 6.777, 14.422], [8.819, 9.421, 12.755], [9.678, 7.0, 13.651], [0.754, 10.211, 17.215], [5.339, 8.603, 14.955], [0.795, 8.152, 15.36], [3.702, 5.029, 12.824], [4.602, 0.74, 16.387], [5.609, 1.973, 17.801], [8.794, 0.7, 18.151], [8.912, 9.109, 16.672], [5.641, 5.9, 12.956], [2.021, 10.069, 15.704]]}, "run_times": ["melt and quench of 2 cells with the learned potential PET-MAD, 64 runs (164 atoms): 2,127 to 5,883 s each on 4 vCPUs (AMD EPYC, Intel Xeon).", "r²SCAN relaxation, 125 runs (164 atoms): 100 to 627 s each on 16 vCPUs (AMD EPYC, Intel Xeon).", "HSE06 single point, 4 runs (164 atoms): 667 to 823 s each on 16 vCPUs (AMD EPYC, Intel Xeon)."]}